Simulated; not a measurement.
{"formula": "K2BaAm2O7", "space_group": "I4/mmm", "property": "band gap", "method": {"name": "HSE06, without phonons or spin–orbit coupling", "program": "our DFT code", "known_error": "We have no test on such magnets, and in our tests on four magnetic dioxides of actinides HSE06 missed the measured gap by 0.3 eV on average."}, "notes": ["Whether the gap is direct is judged in the zone of the magnetic cell, which is twice as large as the crystal's primitive cell and folds its bands.", "With americium this gap may depend on the code: in our one test, of its diiodide, VASP's was 0.4 eV narrower than our DFT code's.", "Spin–orbit coupling, which is left out, splits a partly filled f shell, and may change this gap markedly.", "The remaining notes are on the crystal's structure and ground state.", "Nearly all the compounds of Am from which the hull is built are copies of like elements' compounds, so a missing competing phase is likelier than usual.", "A partly filled 5f shell has several states in r²SCAN, and a calculation can end in one that is up to 0.1 eV per atom above the lowest, with another gap and another ranking of the magnetic orders. In our tests against measurement, r²SCAN bound trivalent americium too weakly, by about 0.8 eV for each Am atom, and tetravalent by 0.4. So it can make americium divalent where it really isn't.", "r²SCAN puts the filled 5f levels of americium too high and the empty ones too low, so the real gap may be much wider than r²SCAN's, as it was by 1.5 to 2 eV in our tests of three dioxides.", "r²SCAN can choose the wrong magnetic order, or give one to a crystal that really has none."], "caution": "The crystal's structure or ground state is in some doubt; see the notes after the results.", "values": {"band_gap_eV": 2.9, "gap_type": "indirect, but nearly direct", "least_direct_gap_eV": 2.91, "band_gap_with_spin_orbit_eV": null}, "structure": {"cell": {"a": 4.316, "c": 21.845}, "sites": [["K", "4e", 0, 0, 0.1908], ["Ba", "2a", 0, 0, 0], ["Am", "4e", 0, 0, 0.4014], ["O", "2b", 0, 0, 0.5], ["O", "4e", 0, 0, 0.3118], ["O", "8g", 0, 0.5, 0.0912]], "relaxed_in": "r²SCAN", "starting_structure": "a guess, made by putting other elements into another crystal's structure, with its cell estimated from like compounds, by learned potentials and a fit to DFT's volumes"}, "ground_state": {"method": "r²SCAN", "program": "our DFT code", "energy_above_hull_meV_per_atom": 0, "band_gap_eV": 1.23, "band_gap_with_spin_orbit_eV": 0.97, "magnetic_order": "antiferromagnetic"}, "notes_on_the_results": {"notes": ["HSE06 with spin–orbit coupling isn't set up here for magnets. The change that the coupling makes in r²SCAN would leave a gap of 2.64 eV, but what it does to this partly filled shell there needn't hold in HSE06.", "The remaining notes are on the crystal's structure and ground state.", "The ground state's moments on americium are the spins alone, without the orbital moments that spin–orbit coupling brings. The real moments on americium, and their order, may be quite different, or they may vanish."]}, "run_times": {"this_property": ["Our DFT code, HSE06 single point with band energies (24 atoms, 20 k-points, bands at 8 k-points, spin-polarised): 16 min on 16 vCPUs (Intel Xeon).", "Our DFT code, PBEsol+U single point, 2 runs (24 atoms, 9 k-points, spin-polarised): 25 to 34 s each on 4 vCPUs (Intel Xeon).", "Our DFT code, PBEsol+U search for the lowest filling of the orbitals (24 atoms, 9 k-points, spin-polarised, light settings): 28 s on 4 vCPUs (Intel Xeon).", "Our DFT code, HSE06 single point (24 atoms, 20 k-points, spin-polarised): 7.1 min on 16 vCPUs (Intel Xeon).", "Together these used 6.3 vCPU-hours."]}}